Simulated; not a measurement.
{"formula": "Ba2VO4", "space_group": "P2_1/c", "property": "band gap and magnetic moments under pressure", "method": {"name": "r²SCAN+U (U = 1 eV on V), from cells of slightly less and more volume with the shape and atoms relaxed, at 0 K", "program": "dft", "known_error": "In our tests of r²SCAN on nine mostly stiff crystals without moments, the gap's dE/d ln V was on average 1.0 eV from the measured one and its dE/dP 7 meV per GPa, though a soft crystal's error per GPa can be many times that, and those tests say nothing of a magnet's slopes."}, "notes": ["The remaining notes are on the crystal's structure and ground state.", "r²SCAN+U can choose the wrong magnetic order, or give one to a crystal that really has none.", "A U can give moments to a compound with one d electron that really has none, as it does the metal SrVO₃, and VO₂, whose ions really pair."], "caution": "Some of these results are doubtful; see the notes after them.", "values": {"gap_slope_with_pressure_meV_per_GPa": -1.0, "gap_slope_with_log_volume_eV": 0.06, "least_direct_gap_slope_with_log_volume_eV": -0.09, "log_moment_slope_with_log_volume": 0.11, "hydrostatic_bulk_modulus_GPa": 67.4}, "structure": {"cell": {"a": 6.128, "b": 7.69, "c": 11.645, "beta": 117.86}, "sites": [["Ba", "4e", 0.0266, 0.0043, 0.3029], ["Ba", "4e", 0.3154, 0.6564, 0.575], ["V", "4e", 0.3401, 0.2193, 0.5816], ["O", "4e", 0.142, 0.178, 0.1352], ["O", "4e", 0.2468, 0.174, 0.9268], ["O", "4e", 0.2904, 0.5078, 0.0824], ["O", "4e", 0.3357, 0.7405, 0.3313]], "relaxed_in": "r²SCAN+U (U = 1 eV on V)", "starting_structure": "a calculated one from the Materials Project"}, "ground_state": {"method": "r²SCAN+U", "program": "dft", "energy_above_hull_meV_per_atom": 0, "band_gap_eV": 1.02, "magnetic_order": "ferromagnetic", "kind_of_order_is_decided_in_this_method": false}, "notes_on_the_results": {"notes": ["With 2% less and more volume (steps of 0.02 in ln V), and the shape and atoms relaxed, in the same magnetic order, the pressure changes by +1.39 and −1.31 GPa, which is a bulk modulus of 67.4 GPa. Each 1% of volume changes a by 0.43%, b by 0.22% and c by 0.27%, and the angles too.", "The r²SCAN+U gap changes by 0 meV when squeezed and by +3 meV when stretched, so dE/d ln V is 0.06 eV and dE/dP is −1.0 meV per GPa. The two sides differ, so that slope is rough.", "The least direct gap changes by +2 meV when squeezed and by −2 meV when stretched, so its dE/d ln V is −0.09 eV and its dE/dP is 1.3 meV per GPa.", "The integral of the spin density's size, which is 0.16 μB per atom, changes by −0.22% when squeezed and by +0.23% when stretched, so d ln m/d ln V is 0.11. The net moment doesn't change.", "A slope of under 1 eV in the volume is within the method's error, so even its sign is unsure.", "The remaining notes are on the crystal's structure and ground state.", "The lowest calculated mixture of competing phases rests on the fitted energy of V, with which that metal's compounds are usually off by 0.1 eV for each of its atoms, and seldom by over 0.3. Alloys and other metal-rich compounds of V are left out in r²SCAN+U, and one of them might lower the mixture.", "The magnetic order is undecided, since the lowest states are too close to rank with confidence.", "The gap depends on the order: in r²SCAN+U and on the same k-points, another state, with opposed spins and no net moment, has a gap that is 0.11 eV wider."]}, "run_times": {"this_property": ["r²SCAN+U relaxation in a fixed cell, 9 runs (28 atoms, 90 k-points, spin-polarised): from 2.0 min (3 steps) to 8.6 min (7 steps) on 16 vCPUs, summing to 44 min.", "r²SCAN+U single point with band energies, 3 runs (28 atoms, 90 k-points, bands at 33 k-points, spin-polarised): 67 to 96 s each on 16 vCPUs (AMD EPYC), summing to 4.2 min.", "Together these used 13 vCPU-hours."]}}